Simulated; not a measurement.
{"formula": "CaNi5Sn3", "space_group": "Cmcm", "property": "band gap", "method": {"name": "HSE06, without phonons or spin–orbit coupling", "program": "dft", "known_error": "In our tests HSE06 closed several narrow gaps, of up to 0.3 eV, and an optical one of 0.75 eV. A zero can also be false where the real crystal has a lower symmetry."}, "caution": "The crystal's structure or ground state is in some doubt; see the notes after the results.", "values": {"band_gap_eV": 0.0, "band_gap_with_spin_orbit_eV": null}, "structure": {"cell": {"a": 4.086, "b": 13.086, "c": 11.552}, "sites": [["Ca", "4c", 0, 0.2374, 0.25], ["Ni", "4a", 0, 0, 0], ["Ni", "8f", 0, 0.1787, 0.568], ["Ni", "8f", 0, 0.4515, 0.1317], ["Sn", "4c", 0, 0.9386, 0.25], ["Sn", "8f", 0, 0.3678, 0.5604]], "relaxed_in": "r²SCAN", "starting_structure": "a guess, made by putting other elements into a known structure and scaling its cell"}, "ground_state": {"method": "r²SCAN", "program": "dft", "energy_above_hull_meV_per_atom": 85, "band_gap_eV": 0.0, "band_gap_with_spin_orbit_eV": 0.0, "magnetic_order": "none"}, "notes_on_the_results": {"notes": ["HSE06 with spin–orbit coupling wasn't run, since so plain a metal would have no gap with it either.", "The remaining notes are on the crystal's structure and ground state.", "The crystal's relaxation moved far from the starting structure."]}, "run_times": {"this_property": ["HSE06 single point with band energies (18 atoms, 81 k-points, bands at 13 k-points): 2.1 min on 16 vCPUs (Intel Xeon)."]}}